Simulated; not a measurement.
{"formula": "V3OF11", "space_group": "P-1", "property": "effective masses", "method": {"name": "r²SCAN+U+rVV10 without spin–orbit coupling or phonons, as the bare bands' conductivity masses, averaged over each edge's carriers at 300 K", "program": "The DFT code and BoltzTraP2 26.3.1"}, "notes": ["A carrier's mass is the harmonic mean over directions.", "The distance to the next band is the least at one k-point, among the states within 0.1 eV of the edge.", "A density-of-states mass is that of one band with both spins which would hold as many carriers.", "The moments are held in their order, which a real crystal may have lost at 300 K. Another order, even of nearly the same energy, can halve or double a heavy mass.", "Values are capped at 50 mₑ. A heavier mass is only rough, and the interpolation's noise can make it far too light.", "These masses can depend strongly on the U, and with the same U two codes differed by a quarter in one of our tests. Real carriers in such a crystal may hop as small polarons, which are left out.", "Coordinates of k are in the reciprocal axes of the conventional cell.", "The remaining notes are on the crystal's structure and ground state.", "In our tests on five chlorides and bromides, the gap in r²SCAN with a U was up to 1.5 eV too narrow. We have tested no fluoride, whose gap may be several eV too narrow.", "r²SCAN+U+rVV10 can choose the wrong magnetic order, or give one to a crystal that really has none.", "A U can give moments to a compound with one d electron that really has none, as it does the metal SrVO₃, and VO₂, whose ions really pair."], "caution": "Some of these results are doubtful; see the notes after them.", "values": {"electron_mass_mₑ": 17, "electron_masses_by_direction_mₑ": {"along [1−10]": 5.7, "at 12° from [111]": "over 50", "at 26° from [11−1]": "over 50"}, "electron_mass_within_layers_mₑ": 11, "electron_density_of_states_mass_mₑ": 10, "effective_density_of_conduction_states_at_300_K_per_cm3": 8.1e+20, "conduction_bottom_at": "Γ", "distance_to_the_next_conduction_band_of_its_spin_eV": 0.03, "distance_to_the_conduction_bottom_of_the_other_spin_eV": 0.09, "hole_mass_mₑ": 8.5, "hole_masses_by_direction_mₑ": {"at 6° from b": 3.2, "at 6° from the normal to the bc plane": 28, "normal to the ab plane": "over 50"}, "hole_mass_within_layers_mₑ": 5.7, "hole_density_of_states_mass_mₑ": 11, "effective_density_of_valence_states_at_300_K_per_cm3": 9e+20, "valence_top_at": "near k = (0.25, 0.44, −0.3)", "distance_to_the_next_valence_band_of_its_spin_eV": 0.0, "distance_to_the_valence_top_of_the_other_spin_eV": 0.15}, "structure": {"cell": {"a": 4.958, "b": 5.349, "c": 13.878, "alpha": 81.51, "beta": 89.98, "gamma": 89.57}, "sites": [["V", "1a", 0, 0, 0], ["V", "1e", 0.5, 0.5, 0], ["V", "2i", 0.0217, 0.6932, 0.6689], ["V", "2i", 0.464, 0.7766, 0.3378], ["O", "2i", 0.299, 0.5201, 0.3671], ["F", "2i", 0.12, 0.0193, 0.8822], ["F", "2i", 0.1241, 0.3568, 0.2169], ["F", "2i", 0.1157, 0.6887, 0.5491], ["F", "2i", 0.1807, -0.0004, 0.3672], ["F", "2i", 0.1901, 0.6849, 0.0352], ["F", "2i", 0.2157, 0.3697, 0.702], ["F", "2i", 0.3097, 0.186, 0.0334], ["F", "2i", 0.3164, 0.8627, 0.7017], ["F", "2i", 0.378, 0.8632, 0.2165], ["F", "2i", 0.3806, 0.1832, 0.5534], ["F", "2i", 0.378, 0.5235, 0.8823]], "relaxed_in": "r²SCAN+U+rVV10 (U = 1 eV on V)", "starting_structure": "a calculated one from the Materials Project"}, "ground_state": {"method": "r²SCAN+U+rVV10", "program": "dft", "energy_above_hull_meV_per_atom": 13, "magnetic_order": "ferrimagnetic", "kind_of_order_is_decided_in_this_method": false}, "notes_on_the_results": {"notes": ["Electrons, whose edge lies at Γ: 5.69 mₑ along [1−10], 270 at 12° from [111] and 500 at 26° from [11−1], with a harmonic mean of 16.6. Within the layers the mass runs from 5.69 mₑ along [1−10] to 370 at 5° from [110], with a harmonic mean of 11.2, or 10.2 with the heavier counted as 50. Their density-of-states mass, that of one band with both spins which would hold as many carriers as all their valleys do, is 10.2 mₑ. At the edge's own wavevector, the next band of its spin lies 0.07 eV higher. Among the states within 0.1 eV of the edge, that vertical distance falls to about 0.03 eV. The other spin's edge lies about 0.09 eV higher.", "Holes, whose edge lies at a point near k = (0.25, 0.44, −0.3): 3.16 mₑ at 6° from b, 28.2 at 6° from the normal to the bc plane and 16000 normal to the ab plane, with a harmonic mean of 8.52. Within the layers the mass runs from 3.16 mₑ at 6° from b to 28.2 at 6° from the normal to the bc plane, with a harmonic mean of 5.68. Their density-of-states mass, that of one band with both spins which would hold as many carriers as all their valleys do, is 10.9 mₑ. Two bands of one spin meet at the edge, to within 5 meV. The other spin's edge lies about 0.15 eV lower.", "HSE06 puts the conduction bottom at zone-boundary point k = (0.5, 0.5, 0.5), so the electrons' masses may differ from these.", "HSE06 puts the valence top at zone-boundary point k = (0.5, 0.5, 0.5), so the holes' masses may differ from these.", "The gap of these bands, 1.80 eV, is well under HSE06's, 3.54, but HSE06 can overstate the gaps of such compounds, so either may be the nearer.", "The remaining notes are on the crystal's structure and ground state.", "Another structure of this formula, one from the Materials Project in space group Pc, lies 7 meV per atom below the crystal.", "The magnetic order is undecided, since the lowest states are too close to rank with confidence."], "on_the_method": {"known_error": "We have no test on magnets or on bands as narrow as its electrons' and holes', whose masses depend strongly on the functional and the U, and whose real carriers often hop as small polarons."}}, "run_times": {"this_property": ["r²SCAN+U+rVV10 single point with band energies, 5 runs (30 atoms, 112 k-points, spin-polarised): from 32 s (bands at 1 k-point) to 2.4 min (bands at 320 k-points) on 16 vCPUs, summing to 7.0 min.", "BoltzTraP2, band interpolation and Boltzmann transport (30 atoms, 18 bands, 338 irreducible k-points): 5 s on 4 vCPUs (AMD EPYC).", "Together these used 1.9 vCPU-hours."]}}